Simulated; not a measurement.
{"formula": "YbMo2Al4", "space_group": "I4/mmm", "property": "magnetic ground state among collinear orders", "method": {"name": "r²SCAN", "program": "dft", "known_error": "On compounds of Ce, Yb and the actinides in our tests, it told rightly whether a magnet has a net moment or is an antiferromagnet in 29 of 41, and gave moments to 30 of 43 that have no magnetic order."}, "notes": ["The moments are spins alone, and a site's is that within a sphere whose radius is about 0.4 of its atom's shortest bond.", "r²SCAN binds trivalent Yb too weakly, by about 0.6 eV for each Yb atom beyond its usual error, and divalent YbCl₂ by 0.4, in our tests against measurement. It also puts Yb's filled 4f levels too high, which narrows the gap of a compound of divalent Yb or closes it."], "caution": "Some of these results are doubtful; see the notes after them.", "structure": {"cell": {"a": 6.71, "c": 5.309}, "sites": [["Yb", "2a", 0, 0, 0], ["Mo", "4d", 0, 0.5, 0.25], ["Al", "8h", 0.3051, 0.3051, 0]], "relaxed_in": "r²SCAN", "starting_structure": "a calculated one from the Materials Project"}, "values": {"magnetic_order": "antiferromagnetic", "kind_of_order_is_decided_in_this_method": false, "net_moment_μB_per_formula_unit": 0.0, "site_moments_μB": {"Yb": [0.32, -0.32]}, "list_of_orders": [{"order": "the ground state's order (spins opposed in none of the Yb–Yb pairs at 5.31 Å and half at 5.44 Å)", "energy_meV_per_magnetic_atom": -1.1}, {"order": "spins opposed in all of the Yb–Yb pairs at 5.31 Å and half at 5.44 Å", "energy_meV_per_magnetic_atom": -0.2}, {"order": "parallel spins", "energy_meV_per_magnetic_atom": 0}, {"order": "spins opposed in none of the Yb–Yb pairs at 5.31 Å and all at 5.44 Å", "energy_meV_per_magnetic_atom": 1.7}]}, "ground_state": {"method": "r²SCAN", "program": "dft", "energy_above_hull_meV_per_atom": 25}, "notes_on_the_results": {"notes": ["By their coarse meshes of k-points, the list's energies can be several meV off.", "The magnetic order is undecided, since the lowest states are too close to rank with confidence. One of them has a net moment of 0.4 μB per formula unit, and the values are for another. Spins are parallel out to 5.31 Å, and opposed in half of the Yb–Yb pairs at 5.44 Å and in all at 6.71 Å. The spins form alternating (110) layers, 4.7 Å apart. DFT often gives a metal weak moments that the real one lacks, so this one's may not be real.", "This is the lowest state found from five collinear starts. The list's distances and energies, per Yb, are from rougher runs with fewer k-points, on the structure relaxed from parallel spins. With the full k-points, and relaxed only where that promised a gain, this state lies 0.6 meV per Yb below parallel spins. Relaxing this order promised next to no gain, so its structure is the one to which the parallel start relaxed. The list leaves out the state without moments, which lies at +2.6.", "Its bands and formation energy have no values with spin–orbit coupling, since the further runs for that didn't find the crystal's magnetic state again.", "The sizes of their spin moments in μB with the coupling, and in brackets without it, are: Yb 0.20 (0.32)."]}}